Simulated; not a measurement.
{"formula": "Ti2In", "space_group": "I4/mmm", "property": "electric field gradients and quadrupole couplings", "method": {"name": "r²SCAN", "program": "dft", "known_error": "In our tests on 74 crystals, none a known magnet or with a U, 83 quadrupole couplings lay typically 10% from the measured ones, but small ones can be far off, and in four salts with nearly degenerate d orbitals Fe's Mössbauer splittings were mostly 1.6 to 3 times too large."}, "notes": ["The gradients are for atoms at rest. Vzz is the tensor's principal value of largest size. A coupling is the size of eQVzz/h, for the isotope's tabulated quadrupole moment Q (Stone, IAEA, INDC(NDS)-0833, 2021).", "Spin–orbit coupling is left out, which can move the gradients at and beside In. In our tests it moved some heavy elements' by next to nothing, and Bi's in Bi₂Se₃ by over half.", "The gradients are those of the magnetic state, whose order, uneven filling of the orbitals or slight distortion can give a site a gradient or an asymmetry that the structure's symmetry forbids. Where it makes a site's atoms differ, the largest is given. An NQR line leaves out the hyperfine field of that order, which would split it.", "The remaining notes are on the crystal's structure and ground state.", "r²SCAN can give a metal moments that are too large, or that the real one lacks, and can choose the wrong order."], "caution": "Some of these results are doubtful; see the notes after them.", "structure": {"cell": {"a": 3.335, "c": 10.011}, "sites": [["Ti", "4e", 0, 0, 0.3245], ["In", "2a", 0, 0, 0]], "relaxed_in": "r²SCAN", "starting_structure": "a calculated one, made by putting other elements into a structure from the Materials Project or the Crystallography Open Database and relaxing it with the learned potential PET-OMat"}, "values": {"sites": {"Ti": {"Vzz_1e21_V_per_m2": 1.69, "asymmetry": 0.35, "isotope": "49Ti", "quadrupole_coupling_size_MHz": 10.1, "highest_NQR_line_MHz": 2.14}, "In": {"Vzz_1e21_V_per_m2": -7.8, "asymmetry": 0.35, "Vzz_axis": "along c (towards a neighbouring Ti)", "isotope": "115In", "quadrupole_coupling_size_MHz": 146, "highest_NQR_line_MHz": 24.0}}}, "ground_state": {"method": "r²SCAN", "program": "dft", "energy_above_hull_meV_per_atom": 0, "magnetic_order": "antiferromagnetic"}, "notes_on_the_results": {"notes": ["By Löwdin's projections, In's p orbital along the axis of Vzz holds 1.00 electrons, and the two across it 0.84 each on average. These counts move charge from anions to cations, so they compare only between sites with like neighbours, and to about 0.03 electron. In our tests an imbalance of under 0.2 electron followed the gradient poorly.", "At Ti, a coarser mesh of k-points may change the gradient by up to a quarter, or by 0.04 × 10²¹ V/m² where it is small.", "The remaining notes are on the crystal's structure and ground state.", "In its magnetic order, a distortion strains the crystal by up to 1.2%, which is averaged out in the structure that is given."]}, "run_times": {"this_property": ["r²SCAN single point with electric field gradients, 2 runs (6 atoms, spin-polarised): 22 s (1,760 k-points) and 38 s (3,456 k-points) on 16 vCPUs (AMD EPYC).", "r²SCAN single point (6 atoms, 2,000 k-points, spin-polarised): 30 s on 16 vCPUs (AMD EPYC).", "Together these used 24 vCPU-minutes."]}}